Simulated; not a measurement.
{"step": "SiFN(CH3)2* → N(CH3)2* + SiF*", "face": "tetragonal MoSi₂(112)", "about": "Part of a network of reactions for the thermal atomic layer deposition of MoSi2 on itself. The slab was cut from the crystal at rev-vdW-DF2's lattice (a = 3.215, c = 7.867 Å), and is 8.3 Å thick, with its lowest 57% of atoms held and Si outermost. In rev-vdW-DF2 it had the lowest surface energy of 19 endings of 9 low-index faces that aren't polar, each in its smallest cell, at chemical potentials midway between those of the film's equilibria with its two neighbouring solids. In rev-vdW-DF2's tests of this slab with Cl, CO and an adatom, a finer k-mesh than the energies' moved an energy of adsorption by up to 0.02 eV (1.8%), a wider cell (where the site was the same) by 0.03 eV (2.3%), and more held layers by 0.09 eV (7.4%), where the percentages are of those energies' mean size. Its outer atoms shift off their symmetric places, in patterns that lie within 0.02 eV a cell of one another. The film is taken to be this form of the crystal, though it may grow in another, or be amorphous.", "method": "Plane-wave PAW DFT in our DFT code. rev-vdW-DF2 made the structures and vibrations, from starts that learned potentials proposed, and r²SCAN+rVV10, optB88-vdW and RPBE are single points on those structures. optB88-vdW is close kin to rev-vdW-DF2, so their agreement shows little, and RPBE has no dispersion, so it binds large fragments too weakly. A star marks what is adsorbed. Each fragment is alone in its cell on a clean face, where a film that grows is crowded and rough. Energies are electronic, with no zero-point energy unless they say so. The slab is Mo24Si60, with its lowest 48 atoms held, in a cell of 1.24 nm² by 25 Å, with a dipole correction. Its k-mesh is 2×2 shifted for structures and 3×3 for energies, which are extrapolated from a Gaussian smearing of 0.2 eV. Each energy had a search for lower electronic states. rev-vdW-DF2's also tested for a magnet, and the other methods have spin only where it found one. Wavenumbers are with the slab held still, so by the reduced mass the stretch of a bond to one of its atoms is too low, by up to about half where that atom is much the lighter. Reactants and products are each at their lowest found, and apart, from runs that aren't among those timed here. Atoms count as bonded within 1.22 times the sum of their covalent radii plus 0.1 Å, and hollows of different stacking aren't told apart.", "search": "The learned potential PET-MAD began 18 scans and 40 guesses with the bonds half made, and refined the lowest, which it also tried at 24 other places. Another learned potential climbed from 32 copies of the lowest tops. DFT tried 2 of the lowest paths, and a lower one may exist. Moves between sites and conformers are taken to be faster than the step. One calculator jumped between all these structures, which is the likely cause of any warning on its trajectory's energy.", "known_errors": ["Against 15 barriers of small molecules on Ru, Rh, Ir and NiAl, derived from measurements (three are those of functionals that match molecular beams, one of them RPBE), the mean absolute error was 0.41 eV (46% of the mean size) in rev-vdW-DF2, 0.50 (55%) in r²SCAN+rVV10, 0.35 (39%) in optB88-vdW and 0.16 (18%) in RPBE. On average rev-vdW-DF2 put the 7 from the gas 0.56 eV (77%) too low, the 5 splittings on the surface 0.29 eV (31%) too low and the 3 recombinations 0.28 eV (22%) too high. In rev-vdW-DF2, 29 differences between them of over 0.2 eV (0.87 on average) were 58% off, and 86% had the right sign. So rev-vdW-DF2 missed our pass mark (0.2 eV and 25%, with differences under 50% off and 85% right in sign). RPBE met it. Trends between faces are barely tested. No measured case had a halogen, a precursor or a large ligand, or was on Mo or a silicide.", "A random 162 steps were searched again on PET-MAD alone, about three times as hard and from another seed. In rev-vdW-DF2 its top was over 0.1 eV lower (about 14% of a typical barrier) in 24, and that much higher in 11. Only 10 of the lower ones were converged saddles that lead to the products, and those were at most 0.5 eV lower.", "As a test of the program alone, VASP made r²SCAN+rVV10 single points on the same structures for 1099 steps of smaller fragments without spin. Its barriers differed from our DFT code's by a mean 0.004 eV (0.6% of their mean size), and by at most 0.03."], "outcome": "The top is a saddle that was converged on DFT's forces, with a negative curvature along its mode. DFT relaxations from its two sides gave the structures before and after it. Those could stop at 0.05 eV/Å, so either may be a shelf and no true minimum.", "top_above_the_reactants_eV": {"rev-vdW-DF2": 0.14, "r²SCAN+rVV10": 0.16, "optB88-vdW": 0.24, "RPBE": 0.01, "range": "0.23 eV, 167% of their mean size (0.10 eV without RPBE)"}, "reaction_energy_eV": {"rev-vdW-DF2": 0.16, "r²SCAN+rVV10": 0.17, "optB88-vdW": 0.23, "RPBE": -0.15, "range": "0.38 eV, 214% of their mean size (0.07 eV without RPBE)", "signs": "differ, but only by RPBE's"}, "rates": {"about": "By transition-state theory, at kT/h over the highest in free energy of the top and the two sides, with no tunnelling, diffusion or count of equivalent paths. Where two fragments meet, a constant is per site, and is to be multiplied by both coverages. The adsorbate's atoms vibrate harmonically on a rigid slab, with imaginary modes and those under 50 cm⁻¹ raised to that, which understates the entropy of what is loosely bound.", "°C": [200, 300, 400], "forward": {"rev-vdW-DF2_zero_point_change_to_the_top_eV": -0.04, "rev-vdW-DF2_prefactor_over_the_top_at_300_°C_per_s": "1.3e+13", "log10_rate_constant_per_s": {"rev-vdW-DF2": [12.0, 12.2, 12.4], "r²SCAN+rVV10": [11.8, 12.0, 12.2], "optB88-vdW": [11.0, 11.4, 11.7], "RPBE": [13.0, 13.1, 13.1], "range": [2.0, 1.7, 1.4], "range_without_RPBE": [1.0, 0.8, 0.7]}}, "backward": {"rev-vdW-DF2_zero_point_change_to_the_top_eV": 0.01, "rev-vdW-DF2_prefactor_over_the_top_at_300_°C_per_s": "3.7e+11", "log10_rate_constant_per_s": {"rev-vdW-DF2": [11.7, 11.7, 11.6], "r²SCAN+rVV10": [11.6, 11.6, 11.6], "optB88-vdW": [11.5, 11.5, 11.5], "RPBE": [9.4, 9.8, 10.1], "range": [2.3, 1.9, 1.5], "range_without_RPBE": [0.2, 0.2, 0.1]}}}, "in_rev-vdW-DF2": {"apart": {"SiFN(CH3)2*": "N to 1 Si; Si to 1 Mo and 3 Si", "N(CH3)2*": "N to 1 Si", "SiF*": "Si to 1 Mo and 4 Si"}, "along_the_path": {"before": {"eV_against_the_top_on_the_structures_mesh": -0.1, "parting_N5–Si10_Å": 2.0, "bonded": "N to 1 Si; Si to 1 Mo and 4 Si"}, "top": {"eV_against_the_top_on_the_structures_mesh": 0.0, "parting_N5–Si10_Å": 2.5, "bonded": "N to 1 Si; Si to 1 Mo and 4 Si"}, "after": {"eV_against_the_top_on_the_structures_mesh": -0.11, "parting_N5–Si10_Å": 3.3, "bonded": "N to 1 Si; Si to 2 Mo and 4 Si"}}, "at_the_top": {"bonds_to_the_slab_Å": {"N5–Si(s)": [1.78], "Si10–Si(s)": [2.44, 2.51, 2.57, 2.57], "Si10–Mo(s)": [2.64]}, "own_bonds_Å": {"C1–N5": 1.47, "N5–C6": 1.46, "Si10–F11": 1.63}, "bader_charge_e": -0.73, "bader_charges_e": {"C1": 0.32, "N5": -1.4, "C6": 0.32, "Si10": 0.82, "F11": -0.87}, "work_function_eV": {"clean": 4.58, "with_it": 4.21}, "d_band_centre_of_the_bonded_atoms_when_clean_eV": -0.28, "largest_move_of_a_slab_atom_Å": 0.71, "wavenumbers_cm-1": "59i 97 105 121 142 163 189 205 228 261 282 295 344 531 782 922 1034 1070 1120 1134 1230 1384 1408 1422 1433 1437 1453 2893 2903 2959 2966 3002 3009", "structure_Å": "C1 0.00 0.00 2.65; H2 0.64 -0.35 3.48; H3 0.57 0.72 2.05; H4 -0.88 0.52 3.08; N5 -0.42 -1.14 1.83; C6 -1.08 -2.17 2.63; H7 -1.34 -3.03 1.99; H8 -0.41 -2.50 3.44; H9 -2.02 -1.78 3.08; Si10 1.61 -1.78 0.51; F11 2.22 -2.02 2.00; Si(s) -0.78 -0.91 0.11; Si(s) 1.98 -2.15 -1.88; Mo(s) 1.18 0.26 -1.11; Si(s) 3.62 -0.50 -0.46; Si(s) 0.32 -3.71 -0.45"}}, "doubts": ["Some of these results are doubtful; see the notes after them."], "notes_on_the_results": {"doubts": ["SiFN(CH3)2* moves an atom of the slab by 1.57 Å, so it doesn't simply lie on the face as that was cut.", "SiF* moves distant atoms of the slab by up to 0.43 Å, so its energy may include a change of the face itself."]}, "run_times": ["a search for a fragment's poses with the learned potential PET-MAD (95 atoms): 850 s on 16 vCPUs (AMD EPYC).", "a search for a step's saddles with the learned potential PET-MAD (95 atoms): 674 s on 16 vCPUs (AMD EPYC).", "rev-vdW-DF2 search for a saddle and its ends in our DFT code, with the learned potential PET-MAD choosing the steps (95 atoms): 929 s on 16 vCPUs (Intel Xeon).", "rev-vdW-DF2 relaxation of a slab in our DFT code (84 atoms): 23 s on 16 vCPUs (AMD EPYC).", "rev-vdW-DF2 single point on a slab in our DFT code, with a search for lower electronic states, 3 runs (84 to 95 atoms): 16 to 407 s each on 16 vCPUs (AMD EPYC).", "r²SCAN+rVV10 single point on a slab in our DFT code, with a search for lower electronic states, 2 runs (84 to 95 atoms): 92 to 196 s each on 16 vCPUs (AMD EPYC).", "optB88-vdW single point on a slab in our DFT code, with a search for lower electronic states, 2 runs (84 to 95 atoms): 29 to 54 s each on 16 vCPUs (AMD EPYC).", "RPBE single point on a slab in our DFT code, with a search for lower electronic states, 2 runs (84 to 95 atoms): 41 to 52 s each on 16 vCPUs (AMD EPYC).", "searches for saddles and their ends with a learned potential, and not DFT (95 atoms): 50 s on one shared H100.", "rev-vdW-DF2 force constants of an adsorbate by finite differences in our DFT code, 2 runs (95 atoms): 576 to 1,349 s each on 16 vCPUs (AMD EPYC, Intel Xeon)."]}